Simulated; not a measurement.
{"formula": "Sr2CaPuO6", "space_group": "P2_1/c", "property": "effective masses", "method": {"name": "r²SCAN without spin–orbit coupling or phonons, as the bare bands' conductivity masses, averaged over each edge's carriers at 300 K", "program": "The DFT code and BoltzTraP2 26.3.1"}, "notes": ["A carrier's mass is the harmonic mean over directions.", "The distance to the next band is the least at one k-point, among the states within 0.1 eV of the edge.", "A density-of-states mass is that of one band with both spins which would hold as many carriers.", "The moments are held in their order, which a real crystal may have lost at 300 K. Another order, even of nearly the same energy, can halve or double a heavy mass.", "In reality an actinide's 5f bands are much changed by spin–orbit coupling and by correlation, which are left out, so the figures for any edge that is made of them are only a rough guide.", "Coordinates of k are in the reciprocal axes of the conventional cell.", "The remaining notes are on the crystal's structure and ground state.", "A partly filled 5f shell has several states in r²SCAN, and a calculation can end in one that is up to 0.1 eV per atom above the lowest, with another gap and another ranking of the magnetic orders.", "r²SCAN puts the filled 5f levels of plutonium too high and the empty ones too low, so the real gap may be much wider than r²SCAN's, as it was by 1.5 to 2 eV in our tests of three dioxides.", "r²SCAN can choose the wrong magnetic order, or give one to a crystal that really has none."], "caution": "Some of these results are doubtful; see the notes after them.", "values": {"electron_mass_mₑ": 18, "electron_masses_by_direction_mₑ": {"along c": 13, "along b": 21, "normal to the bc plane": 22}, "electron_density_of_states_mass_mₑ": 13, "effective_density_of_conduction_states_at_300_K_per_cm3": 1.2e+21, "conduction_bottom_at": "zone-boundary point k = (0.5, 0, −1)", "distance_to_the_next_conduction_band_of_its_spin_eV": 0.0, "distance_to_the_conduction_bottom_of_the_other_spin_eV": 0.6, "hole_mass_mₑ": 5.8, "hole_masses_by_direction_mₑ": {"along b": 3.6, "at 19° from the normal to the ab plane": 5.2, "at 19° from a": 20}, "hole_density_of_states_mass_mₑ": 4.6, "effective_density_of_valence_states_at_300_K_per_cm3": 2.5e+20, "valence_top_at": "zone-boundary point k = (0.5, 0, −1)", "distance_to_the_next_valence_band_of_its_spin_eV": 0.0, "distance_to_the_valence_top_of_the_other_spin_eV": 1.35}, "structure": {"cell": {"a": 5.905, "b": 6.051, "c": 10.277, "beta": 125.22}, "sites": [["Sr", "4e", 0.2374, 0.0483, 0.7483], ["Ca", "2a", 0, 0, 0], ["Pu", "2d", 0.5, 0, 0.5], ["O", "4e", 0.1717, 0.1861, 0.4544], ["O", "4e", 0.2547, 0.72, 0.4421], ["O", "4e", 0.3658, 0.0401, 0.2658]], "relaxed_in": "r²SCAN", "starting_structure": "a calculated one from the Alexandria database"}, "ground_state": {"method": "r²SCAN", "program": "dft", "energy_above_hull_meV_per_atom": 0, "magnetic_order": "ferromagnetic", "kind_of_order_is_decided_in_this_method": false}, "notes_on_the_results": {"notes": ["Two bands of one spin meet at the conduction bottom, to within 5 meV.", "The gap of these bands, 0.81 eV, is well under HSE06's, 2.69, so their edges may be other states than the real ones, or have other shapes.", "The remaining notes are on the crystal's structure and ground state.", "The ground state's moments on plutonium are the spins alone, without the orbital moments that spin–orbit coupling brings. The real moments on plutonium, and their order, may be quite different, or they may vanish.", "The magnetic order is undecided, since the lowest states are too close to rank with confidence.", "The gap depends on the order: in r²SCAN and on the same k-points, another state, with opposed spins and no net moment, has a gap that is 0.07 eV wider."], "on_the_method": {"known_error": "We have no test on magnets or on bands as narrow as its electrons' and holes', whose masses depend strongly on the functional, and whose real carriers often hop as small polarons."}}, "run_times": {"this_property": ["r²SCAN single point with band energies, 6 runs (20 atoms, 144 k-points, spin-polarised): from 33 s (bands at 1 k-point) to 2.8 min (bands at 320 k-points) on 16 vCPUs, summing to 8.9 min.", "BoltzTraP2, band interpolation and Boltzmann transport (20 atoms, 6 bands, 389 irreducible k-points): 5 s on 4 vCPUs (AMD EPYC).", "Together these used 2.4 vCPU-hours."]}}